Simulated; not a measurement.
{"formula": "CaZrAs2", "space_group": "R-3m", "property": "orbital make-up of the electronic states", "method": {"name": "r²SCAN, with Löwdin's projections of the states", "program": "our DFT code", "known_error": "In our tests on 61 crystals, our DFT code and VASP agreed within 0.05 eV on a centre and 1 point on a share nine times in ten, but another choice of orbitals often changes a share by 10 to 60% of itself, and typically moves a centre by 0.1 eV, or by 0.3 for an early metal's d and 0.7 for a metal's p."}, "notes": ["Our DFT code projects the states on free atoms' orbitals, made orthogonal by Löwdin's method, and our own script averages over energy, so counts and shares are approximate.", "A shell's centre is the mean energy of the middle 80% of its filled states, over all its element's atoms, and its marks are the means around their 10% and 90% points. Its count includes its share of the bonds, so a formally empty shell has one too.", "Energies are from the Fermi level, and states are counted down to −17 eV. A shell may have gaps between its marks, so its centre is a mean and needn't be a level. Weight in a distant band can pull a mark far out, and the centre too.", "Densities of states are of both spins, and are converged to about 5%, except beside narrow peaks and in dips. Those at the Fermi level are averaged over about 0.1 eV, so beside a steep edge they take in its tail.", "The rest of the states lies in shells that aren't named, such as most elements' outer s, or in no orbital, as between the atoms. Most metals' empty p shells aren't projected on, so their neighbours' counts and shares take in part of that weight.", "The empty d shell of Ca is projected on for the shares, and not for the counts.", "The d shell of Ca is wide enough to take in part of the neighbours' states, so its weight at the Fermi level can be too high."], "structure": {"cell": {"a": 3.964, "c": 20.361}, "sites": [["Ca", "3a", 0, 0, 0], ["Zr", "3b", 0, 0, 0.5], ["As", "6c", 0, 0, 0.2421]], "relaxed_in": "r²SCAN", "starting_structure": "a calculated one from the Alexandria database"}, "values": {"filled_shells": {"Zr 4d": {"electrons_per_atom": 2.8, "centre_eV": null, "lower_mark_eV": null, "upper_mark_eV": -1.4}, "As 4s": {"electrons_per_atom": 1.7, "centre_eV": -10.54, "lower_mark_eV": -11.1, "upper_mark_eV": -9.2}, "As 4p": {"electrons_per_atom": 4.3, "centre_eV": -2.45, "lower_mark_eV": -3.9, "upper_mark_eV": -1.0}}, "states_at_the_fermi_level_per_eV_per_atom": 0.12, "mean_states_per_eV_per_atom_in_ranges_from_the_fermi_level": {"−1.5 to 0 eV": 0.4, "−0.3 to 0 eV": 0.11, "0 to 0.3 eV": 0.13, "0 to 1.5 eV": 0.34}, "shares_at_the_fermi_level_percent": {"As 4p": 41, "Zr 4d": 40, "Ca 3d": 15, "the rest": 3}, "states_at_the_fermi_level_per_eV_per_atom_of_its_element": {"Ca 3d": 0.072, "Zr 4d": 0.19, "As 4s": 0.001, "As 4p": 0.097}}, "ground_state": {"method": "r²SCAN", "program": "our DFT code", "energy_above_hull_meV_per_atom": 0, "magnetic_order": "none"}, "notes_on_the_results": {"notes": ["Part of Zr 4d lies far down, among the s bands, which pull its lower mark down to −7.8 eV, and can pull its centre too, which comes out at −2.85 eV, so neither is given as a value.", "Within 1.5 eV of the Fermi level the density of states, per eV and atom and averaged over about 0.1 eV, is highest (0.82) at −1.20 eV. Within 1.5 eV of the Fermi level it is lowest (0.11) at −0.10 eV."]}, "run_times": {"this_property": ["Our DFT code, r²SCAN single point with density of states, 2 runs (4 atoms, 11×11×11 k-mesh, 19×19×19 k-mesh for the density of states): 10 to 12 s each on 16 vCPUs (AMD EPYC).", "Of these, the runs added for the analysis of the shells (methods run: r²SCAN) used 3.2 vCPU-minutes.", "Of these, the runs added for the analysis of the Fermi level (methods run: r²SCAN) used 2.7 vCPU-minutes.", "A calculation may also rest on runs that weren't added for it."]}}